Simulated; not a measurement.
{"formula": "Cs2Np2SnSe6", "space_group": "C2/m", "property": "refractive index and optical absorption", "method": {"name": "r²SCAN+rVV10 by independent particles, moved to HSE06's gap, without excitons, local fields, phonons or spin–orbit coupling", "program": "dft", "known_error": "We have no test on magnets, and in our tests on 54 other crystals with direct gaps over 1.2 eV, it missed the refractive index measured below the gap by 3% on average."}, "notes": ["In a magnet one shift for all transitions is crude, and those within an ion's own shell, which colour many such crystals, are missing. With Np, spin–orbit coupling could lower the edge by anything from almost nothing to about 1.2 eV, and no value from this spectrum is corrected for that. If p, d or f levels of Np form a band edge, spin–orbit coupling mixes them, which can brighten a weak or forbidden transition, though not one that parity forbids, and can shrink the spread between polarisations. r²SCAN+rVV10 misplaces the f levels of Np, so the transitions from or to them are unreliable.", "Spin–orbit coupling, which is left out, splits a partly filled f shell, and may change the gap and this spectrum markedly.", "The onsets share the error of HSE06's gap. We have no test on such magnets, and in our tests on four magnetic dioxides of actinides HSE06 missed the measured gap by 0.3 eV on average.", "The remaining notes are on the crystal's structure and ground state.", "A partly filled 5f shell has several states in r²SCAN, and a calculation can end in one that is up to 0.1 eV per atom above the lowest, with another gap and another ranking of the magnetic orders.", "The ground state's moments on neptunium are the spins alone, without the orbital moments that spin–orbit coupling brings. The real moments on neptunium, and their order, may be quite different, or they may vanish.", "r²SCAN puts the filled 5f levels of neptunium too high and the empty ones too low, so the real gap may be much wider than r²SCAN's.", "r²SCAN+rVV10 can choose the wrong magnetic order, or give one to a crystal that really has none."], "caution": "Some of these results are doubtful; see the notes after them.", "values": {"refractive_index_at_long_wavelengths": 2.54, "electronic_permittivity": 6.47, "refractive_index_at_589_nm": 2.55, "refractive_index_at_589_nm_by_polarisation": {"perpendicular to the ab plane": 2.4, "along b": 2.63, "along a": 2.63}, "birefringence_at_long_wavelengths": 0.404, "birefringence_at_589_nm": 0.223, "abbe_number": null, "onset_of_direct_absorption_at_1_per_μm_eV": 1.46, "onset_above_band_gap_eV": 0.07, "onset_of_direct_absorption_at_10_per_μm_eV": 1.47, "direct_absorption_at_589_nm_per_μm": 0.072, "efficiency_of_an_ideal_solar_cell_0.5_μm_thick_by_direct_absorption_percent": 24.0}, "structure": {"cell": {"a": 7.301, "b": 12.658, "c": 8.729, "beta": 105.3}, "sites": [["Cs", "4g", 0, 0.1613, 0], ["Np", "4h", 0, 0.3336, 0.5], ["Sn", "2c", 0, 0, 0.5], ["Se", "4i", 0.2887, 0, 0.3154], ["Se", "8j", 0.2314, 0.173, 0.6838]], "relaxed_in": "r²SCAN+rVV10", "starting_structure": "a calculated one from the Alexandria database"}, "ground_state": {"method": "r²SCAN+rVV10", "program": "dft", "energy_above_hull_meV_per_atom": 37, "magnetic_order": "antiferromagnetic"}, "notes_on_the_results": {"notes": ["Every transition is moved up by 0.71 eV, which makes the least direct gap 1.46 eV, as in HSE06. The band gap in HSE06 is 1.40 eV, and without phonons nothing is absorbed between the two.", "The transition across r²SCAN+rVV10's least direct gap is weak: its Kane energy 2|p|²/m is 0.10 eV, as a mean over polarisations. Several states lie at each end, and the Kane energy is summed over those at one end. The first transition at that point whose mean Kane energy is 1 eV or more lies 2.52 eV higher. But absorption is strong just above that gap, so the transition across the least direct gap doesn't describe the edge.", "Some polarisation reaches 1 per μm at 1.46 eV, and at 1.56 eV all of them do, a spread of 0.10 eV. The first polarisation lies along a and the last perpendicular to the ab plane, 89° apart.", "Up to 8 eV, the mean ε₂, smoothed by 0.1 eV, has peaks of 3.8 at 2.8 eV, 7.2 at 4.2 eV, 8.7 at 4.8 eV and 7.8 at 5.9 eV.", "Light of 589 nm lies above the direct gap, so the index there is the real part of a complex one, which we haven't tested and which can change fast with the wavelength. The mean index rises by 0.5731 from 656 to 486 nm, for an Abbe number of 2.7, which doesn't count, since the crystal absorbs at or near those wavelengths.", "Sunlight (AM1.5G) offers 33.0 mA/cm² above the band gap of 1.40 eV, of which a film 500 nm thick on a mirror, with no reflection at its front, absorbs 23.9 by direct transitions. With only the radiative loss of a perfect absorber with that gap, a film's efficiency would be 24.0%.", "The remaining notes are on the crystal's structure and ground state.", "Relaxing the crystal in its magnetic order failed or led to another order, so its structure is not its own minimum."]}, "run_times": {"this_property": ["HSE06 single point with band energies, 2 runs (22 atoms, 12 k-points, bands at 5 k-points, spin-polarised): 17 to 19 min each on 32 vCPUs (Intel Xeon).", "PBEsol+U single point, 2 runs (22 atoms, 4 k-points, spin-polarised): 19 to 41 s each on 4 vCPUs (AMD EPYC).", "PBEsol+U search for the lowest filling of the orbitals (22 atoms, 4 k-points, spin-polarised, light settings): 8.6 min on 4 vCPUs (AMD EPYC).", "r²SCAN+rVV10 single point with independent-particle optics, 2 runs (22 atoms, 50 k-points, spin-polarised): 14 min (1 k-point for the optics, 85 empty bands) and 1.9 h (180 empty bands, k·p interpolation between the k-points) on 16 vCPUs (Intel Xeon).", "Together these used 54 vCPU-hours."]}}